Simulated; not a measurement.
{"formula": "Rh5GaB2", "space_group": "Immm", "property": "magnetic ground state among collinear orders", "method": {"name": "r²SCAN", "program": "dft", "known_error": "On metals with no moment on V to Ni or in an f shell in our tests, it told rightly whether a magnet has a net moment or is an antiferromagnet in 4 of 7, gave moments to 7 of 18 that have no magnetic order, and made weak magnets' moments several times too large. Its competing phases and elements may have used any of our builds. Put on one zero, their energies agreed within 0.13 meV per atom in nine of ten, but about one magnetic run in fifty ended in another state."}, "notes": ["The moments are spins alone, and a site's is that within a sphere whose radius is about 0.4 of its atom's shortest bond.", "A label such as Rh1 counts that element's sites, in the structure's order."], "caution": "Some of these results are doubtful; see the notes after them.", "structure": {"cell": {"a": 2.873, "b": 5.535, "c": 12.266}, "sites": [["Rh", "2a", 0, 0, 0], ["Rh", "8l", 0, 0.2531, 0.348], ["Ga", "2d", 0.5, 0, 0.5], ["B", "4i", 0, 0, 0.214]], "relaxed_in": "r²SCAN", "starting_structure": "a calculated one from the Alexandria database"}, "values": {"magnetic_order": "antiferromagnetic", "kind_of_order_is_decided_in_this_method": false, "net_moment_μB_per_formula_unit": 0.0, "site_moments_μB": {"Rh1": [0.16, -0.16]}, "list_of_orders": [{"order": "the ground state's order (spins opposed in all of the Rh1–Rh1 pairs at 5.53 Å)", "energy_meV_per_magnetic_atom": -0.8}, {"order": "parallel spins", "energy_meV_per_magnetic_atom": 0}]}, "ground_state": {"method": "r²SCAN", "program": "dft", "energy_above_hull_meV_per_atom": 23}, "notes_on_the_results": {"notes": ["By their coarse meshes of k-points, the list's energies can be several meV off.", "The magnetic order is undecided, since the lowest states are too close to rank with confidence. The values are for one of them. Spins are parallel out to 2.87 Å, and opposed in all of the Rh1–Rh1 pairs at 5.53 Å and in none at 5.75 Å. The spins form alternating (011) layers, 5.0 Å apart. DFT often gives a metal weak moments that the real one lacks, so this one's may not be real.", "This is the lowest state found from seven collinear starts. The list's distances and energies, per magnetic atom, are from rougher runs with fewer k-points, on the structure relaxed from parallel spins. With the full k-points, and relaxed only where that promised a gain, this state lies 0.6 meV per magnetic atom below parallel spins. Relaxing this order promised next to no gain, so its structure is the one to which the parallel start relaxed. The atoms that count as magnetic here are 1/5 of the Rh."]}}